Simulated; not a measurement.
{"formula": "Rb2FeCl4", "space_group": "I4/mmm", "property": "relaxed structure and formation energy", "method": {"name": "r²SCAN+U+rVV10 (U = 2.5 eV on Fe)", "program": "dft", "known_error": "On oxides and halides with a U in our tests, it missed measured formation enthalpies by 0.03 eV per atom and volumes by 2% on average. Its competing phases and elements may have used any of our builds. Put on one zero, their energies agreed within 0.13 meV per atom in nine of ten, but about one magnetic run in fifty ended in another state."}, "notes": ["A learned potential took the relaxation's first steps, and DFT finished it. No distortion of lower symmetry was looked for, except any that an order of spins or orbitals brings, so the crystal may be unstable against one.", "The hull is built from a list of measured and predicted phases of these elements, in the same method. Most of those were relaxed by a learned potential and then loosely by DFT, which in a few left the potential's cell as it was.", "The energies of the metals with a U, and of O₂, F₂ and Cl₂, each have a shift that is fitted to measured formation enthalpies.", "A label such as Cl1 counts that element's sites, in the structure's order.", "The formation energy is relative to bcc Rb, Fe's fitted energy and Cl₂'s fitted energy.", "Its gap is called direct or indirect in the zone of the magnetic cell, which is twice as large as the crystal's primitive cell and folds its bands.", "In our tests on five chlorides and bromides, the gap in r²SCAN with a U was up to 1.5 eV too narrow.", "r²SCAN+U+rVV10 can choose the wrong magnetic order, or give one to a crystal that really has none."], "caution": "Some of these results are doubtful; see the notes after them.", "values": {"formation_energy_eV_per_atom": -1.847, "energy_above_hull_meV_per_atom": 0, "band_gap_eV": 3.26, "gap_is_direct": false, "least_direct_gap_eV": 3.4, "density_g_per_cm3": 3.1, "volume_Å3_per_atom": 28.17, "magnetic_order": "antiferromagnetic", "kind_of_order_is_decided_in_this_method": true, "net_moment_μB_per_formula_unit": 0.0, "dimensions_of_bonding": 3, "is_polar": false, "nearest_neighbours_Å": {"Fe–Cl": 2.46, "Rb–Cl": 3.24}, "neighbours": {"Rb": "9 Cl (1 at 3.24, 4 at 3.34 and 4 at 3.54 Å)", "Fe": "6 Cl (2 at 2.46 and 4 at 2.50 Å) [FeCl₆ octahedron]", "Cl1": "2 Fe at 2.50 Å (180° apart) and 4 Rb at 3.34 Å", "Cl2": "1 Fe at 2.46 Å and 5 Rb (1 at 3.24 and 4 at 3.54 Å)"}, "lowest_mixture_of_other_formulas": [{"formula": "Rb3Fe2Cl7", "space_group": "I4/mmm", "share_of_atoms": 0.857, "formation_energy_eV_per_atom": -1.775, "structure_is_by_analogy": true}, {"formula": "RbCl", "space_group": "Pm-3m", "share_of_atoms": 0.143, "formation_energy_eV_per_atom": -2.226, "structure_is_from": "the Materials Project"}], "energy_above_that_mixture_meV_per_atom": -7}, "structure": {"cell": {"a": 4.991, "c": 15.836}, "sites": [["Rb", "4e", 0, 0, 0.3602], ["Fe", "2a", 0, 0, 0], ["Cl", "4c", 0, 0.5, 0], ["Cl", "4e", 0, 0, 0.1553]], "relaxed_in": "r²SCAN+U+rVV10 (U = 2.5 eV on Fe)", "before_relaxation": {"source": "a calculated one from the Alexandria database", "space_group": "I4/mmm", "cell": {"a": 4.995, "c": 16.326}, "sites": [["Rb", "4e", 0, 0, 0.3582], ["Fe", "2a", 0, 0, 0], ["Cl", "4c", 0, 0.5, 0], ["Cl", "4e", 0, 0, 0.1528]]}}, "notes_on_the_results": {"notes": ["Through its 6 Cl, Fe shares corners with 4 Fe (Fe–Cl–Fe 180°). That count leaves out Rb.", "The RbCl in the mixture lies 5 meV per atom below its usual form, which is in space group Fm-3m (COD 9009736).", "Only estimates put some other structures of this formula higher, so one may still be lower. They rest on stored DFT results in the DFT code's r²SCAN+U, shifted by a fit to the scale of the DFT code's r²SCAN+U+rVV10. Only the shift depends on structures that a learned potential relaxed. The nearest are in space groups Pnma, Pna2_1 and P2_1, and are estimated to lie about 35, 40 and 40 meV per atom higher.", "The relaxed crystal is itself among the listed phases, one built by analogy with a form of Rb₂MnCl₄.", "Occupations of the d shells' natural orbitals, out of 1 for each spin, with U = 2.5 eV on Fe: Fe, majority 1.00 × 3, 0.99 × 2 and minority 0.99, 0.14, 0.09, 0.03 × 2.", "The electrons with a U may settle in several states, and this is the lowest that a search found in this cell."]}, "run_times": {"relaxation_and_ground_state": ["The learned potential PET-OMat, first guess at the structure, which DFT may not use (7 atoms): 12 s on 4 vCPUs (AMD EPYC).", "r²SCAN+U+rVV10 single point, 12 runs: from 6 s (7 atoms, 32 k-points, light settings) to 34 s (14 atoms, 36 k-points, spin-polarised) on 4 vCPUs (Intel Xeon), summing to 3.4 min.", "r²SCAN+U+rVV10 single point, 3 runs (14 atoms, spin-polarised): from 4 s (32 k-points, light settings) to 15 s (120 k-points) on 16 vCPUs, summing to 28 s.", "r²SCAN+U+rVV10 search for the lowest filling of the orbitals, 3 runs (spin-polarised, light settings): from 31 s to 8.1 min (both of those: 14 atoms, 6 k-points) on 4 vCPUs (Intel Xeon), summing to 11 min.", "r²SCAN+U+rVV10 relaxation (7 atoms, 75 k-points, spin-polarised, 5 steps): 18 s on 4 vCPUs (Intel Xeon).", "r²SCAN+U+rVV10 relaxation (14 atoms, 36 k-points, spin-polarised, 6 steps): 18 s on 16 vCPUs (Intel Xeon).", "r²SCAN+U+rVV10 single point (7 atoms, 75 k-points, spin-polarised): 33 s on 4 vCPUs (Intel Xeon).", "r²SCAN+U+rVV10 single point with band energies, 2 runs (14 atoms, 120 k-points, spin-polarised): 10 s (bands at 20 k-points) and 15 s (bands at 52 k-points) on 16 vCPUs.", "Together these used 82 vCPU-minutes."]}}